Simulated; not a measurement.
{"formula": "Sc5InSi2", "space_group": "I4/mcm", "property": "Bader charges", "method": {"name": "r²SCAN, with Bader's analysis of the density", "program": "our DFT code", "known_error": "In our tests on over 100 crystals, our DFT code's and VASP's mean charges of an element differed by 0.01 e in the median, and by about 0.3 e at most, in perchlorates, where our DFT code's match a calculation with all the electrons."}, "notes": ["Sites are numbered by element in the order of the structure's list, and are given only where an element's atoms differ by 0.05 e or more.", "A Bader charge is not an oxidation state: in a salt it's usually smaller, and in an alloy it also counts how the atoms share the space.", "Our own script averages the atoms' charges, and gives any maximum of the density on a bond between two like atoms of a non-metal or metalloid to those atoms.", "Electrons between the atoms, as in an electride, count as an atom's unless the density has a maximum there."], "caution": "The crystal's structure or ground state is in some doubt; see the notes after the results.", "values": {"mean_charges_e": {"Sc": 1.36, "In": -2.55, "Si": -2.12}, "charges_of_unlike_sites_e": {"Sc1": 1.42, "Sc2": 1.34}, "mean_basin_volumes_Å3": {"Sc": 13.8, "In": 42.0, "Si": 28.8}}, "structure": {"cell": {"a": 7.207, "c": 12.987}, "sites": [["Sc", "4c", 0, 0, 0], ["Sc", "16l", 0.1648, 0.6648, 0.1387], ["In", "4a", 0, 0, 0.25], ["Si", "8h", 0.3684, 0.8684, 0]], "relaxed_in": "r²SCAN", "starting_structure": "a calculated one from the Alexandria database"}, "ground_state": {"method": "r²SCAN", "program": "our DFT code", "energy_above_hull_meV_per_atom": 22, "magnetic_order": "ferromagnetic", "kind_of_order_is_decided_in_this_method": false}, "notes_on_the_results": {"notes": ["The remaining notes are on the crystal's structure and ground state.", "The magnetic order is undecided, since the lowest states are too close to rank with confidence. DFT often gives a metal weak moments that the real one lacks, so this one's may not be real."]}, "run_times": {"this_property": ["Our DFT code, r²SCAN single point with Bader charges (16 atoms, 245 k-points, spin-polarised): 34 s on 16 vCPUs (AMD EPYC)."]}}